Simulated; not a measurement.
{"formula": "CuNi2(PO4)2", "space_group": "P2_1/c", "property": "dielectric response", "method": {"name": "r²SCAN+U (U = 2.4 eV on Ni) finite displacements for the vibrations and the Born charges, by forces and Berry phases, and HSE06 perturbation theory for the electronic permittivity, at 0 K, in its magnetic order", "program": "dft", "known_error": "In our tests of this method on magnetic insulators in which HSE06 gave a value, most of them with a U, the electronic permittivity was typically 5% from the measured one (12 crystals, whose mean errors reached 10%), and the static one typically 7% (15, many measured at room temperature, whose mean errors reached 21%)."}, "notes": ["Perturbation theory here doesn't take r²SCAN with spin, so the electronic permittivity is HSE06's, on the same structure.", "The indices and the reflectance, at normal incidence, hold well below the gap and above the vibrations, and the polarisability is by Clausius and Mossotti's relation. A single permittivity is a mean over directions, and the single index and the reflectance follow from the mean electronic permittivity. The principal indices are listed lowest first, and the birefringence is their spread.", "Tensors have x along a and y in the plane of a and b, and a Born tensor is that of the atom at its site's listed position, with a row for each direction of the field. An element's sites are numbered in the structure's order.", "The listed frequencies are harmonic, at Γ and transverse, with each degenerate set given once. Stability away from Γ wasn't calculated.", "The remaining notes are on the crystal's structure and ground state.", "r²SCAN+U can choose the wrong magnetic order, or give one to a crystal that really has none."], "caution": "The crystal's structure or ground state is in some doubt; see the notes after the results.", "values": {"static_permittivity": 6.58, "electronic_permittivity": 3.2, "ionic_permittivity": 3.37, "refractive_index": 1.79, "principal_refractive_indices": [1.744, 1.809, 1.815], "birefringence": 0.072, "reflectance_below_the_gap": 0.08, "electronic_polarisability_Å3_per_formula_unit": 14.3, "static_permittivity_tensor": [[6.47, 0, 0.05], [0, 6.34, 0], [0.05, 0, 6.93]], "electronic_permittivity_tensor": [[3.25, 0, 0.07], [0, 3.3, 0], [0.07, 0, 3.06]], "born_charges_e": [{"site": "Cu", "mean": 2.05, "tensor": [[2.39, 0.09, 0.26], [0.06, 2.36, -0.03], [0.1, 0.1, 1.39]]}, {"site": "Ni", "mean": 2.23, "tensor": [[2.01, 0.26, 0.1], [0.15, 2.3, -0.05], [0.07, -0.16, 2.4]]}, {"site": "P", "mean": 3.63, "tensor": [[3.82, -0.05, -0.44], [-0.12, 3.4, -0.04], [0.19, 0.02, 3.66]]}, {"site": "O1", "mean": -1.76, "tensor": [[-1.01, -0.01, -0.04], [0.01, -1.87, -0.33], [-0.1, -0.56, -2.39]]}, {"site": "O2", "mean": -1.71, "tensor": [[-1.9, -0.43, 0.03], [-0.49, -2.05, -0.19], [-0.05, -0.29, -1.16]]}, {"site": "O3", "mean": -1.69, "tensor": [[-2.41, -0.1, -0.21], [-0.14, -1.6, -0.23], [-0.37, -0.24, -1.07]]}, {"site": "O4", "mean": -1.73, "tensor": [[-1.71, -0.48, 0.43], [-0.36, -1.35, 0.2], [0.21, 0.31, -2.14]]}], "infrared_active_frequencies_cm-1": [91, 112, 112, 144, 162, 165, 177, 194, 207, 222, 234, 247, 265, 274, 295, 298, 306, 342, 361, 401, 401, 418, 422, 525, 546, 551, 559, 598, 619, 623, 648, 941, 943, 963, 979, 980, 988, 1081, 1086], "permittivity_that_each_adds": [0.07, 0.03, 0.22, 0.01, 0.03, 0.01, 0.0, 0.0, 0.02, 0.1, 0.44, 0.04, 0.11, 0.21, 0.56, 0.05, 0.01, 0.09, 0.15, 0.01, 0.06, 0.01, 0.02, 0.03, 0.02, 0.1, 0.05, 0.12, 0.11, 0.0, 0.05, 0.01, 0.01, 0.23, 0.0, 0.21, 0.01, 0.02, 0.14], "other_optical_frequencies_cm-1": [115, 123, 142, 165, 175, 193, 220, 228, 249, 258, 264, 269, 287, 290, 344, 347, 399, 416, 426, 442, 486, 518, 542, 568, 586, 598, 631, 634, 938, 941, 965, 975, 1018, 1037, 1071, 1162], "highest_polar_longitudinal_frequency_cm-1": 1165}, "structure": {"cell": {"a": 4.67, "b": 9.453, "c": 7.89, "beta": 125.63}, "sites": [["Cu", "2a", 0, 0, 0], ["Ni", "4e", 0.1763, 0.1247, 0.649], ["P", "4e", 0.3414, 0.6776, 0.3503], ["O", "4e", 0.0826, 0.584, 0.1598], ["O", "4e", 0.2195, 0.6699, 0.8258], ["O", "4e", 0.2963, 0.1748, 0.1163], ["O", "4e", 0.3874, 0.6121, 0.5458]], "relaxed_in": "r²SCAN+U (U = 2.4 eV on Ni)", "starting_structure": "a calculated one from the Materials Project"}, "ground_state": {"method": "r²SCAN+U", "program": "dft", "energy_above_hull_meV_per_atom": 0, "magnetic_order": "ferrimagnetic"}, "notes_on_the_results": {"notes": ["Of the 3.37 that the ions add to the mean permittivity, 0.56 comes from the vibration at 295 cm⁻¹ (kinetic energy 46% Ni, 38% O and 11% Cu) and 0.44 from that at 234 cm⁻¹ (51% O and 39% Ni). The lowest vibration that adds 0.1 or more is at 112 cm⁻¹ (72% Cu and 19% O), and adds 0.22. The polar vibrations' mean frequency, weighted by what each adds and taken over inverse squares, is 259 cm⁻¹. That leaves out those under 112 cm⁻¹, which together add only 0.07.", "The lowest optical vibration's kinetic energy is 49% Cu, 30% Ni and 15% O, and the highest one's 56% O and 44% P.", "The structure's symmetry forbids piezoelectricity.", "For comparison, the crystal was relaxed again and calculated wholly in PBEsol, with a U of 7 eV on Cu and 6.2 eV on Ni. Its volume there is 0.3% larger. That gives a mean electronic permittivity of 3.73 and a static one of 7.41, with the lowest vibration at 83 cm⁻¹. That relaxation, and any run in PBEsol with phonons or Berry phases, count in this record's times, but not in its values.", "The remaining notes are on the crystal's structure and ground state.", "The crystal has moments on Cu, which has no U, and in our tests on such compounds the gap in r²SCAN+U was typically a third of HSE06's."]}, "run_times": {"this_property": ["r²SCAN+U finite-difference Γ-point phonons with their ground state (26 atoms, 48 k-points, spin-polarised): 29 min on 16 vCPUs (AMD EPYC).", "r²SCAN+U single point with Berry-phase polarisation, 40 runs (26 atoms, 90 k-points, spin-polarised): 1.9 to 6.0 min each on 16 vCPUs (AMD EPYC), summing to 2.4 h.", "HSE06 single point (26 atoms, 16 k-points, spin-polarised): 58 s on 16 vCPUs (AMD EPYC).", "HSE06 DFPT permittivity and Born charges with their ground state (26 atoms, 16 k-points, spin-polarised): 20 min on 32 vCPUs (AMD EPYC).", "PBEsol+U single point, 2 runs (26 atoms, 36 k-points, spin-polarised): 22 to 38 s each on 4 vCPUs (AMD EPYC).", "PBEsol+U single point (26 atoms, 128 k-points, spin-polarised): 22 s on 16 vCPUs (AMD EPYC).", "PBEsol+U search for the lowest filling of the orbitals (26 atoms, 12 k-points, spin-polarised, light settings): 52 s on 4 vCPUs (AMD EPYC).", "PBEsol+U relaxation (26 atoms, 36 k-points, spin-polarised, 5 steps): 14 s on 16 vCPUs (AMD EPYC).", "PBEsol+U single point with band energies, 3 runs (26 atoms, 128 k-points, spin-polarised): from 24 s (bands at 44 k-points) to 43 s (bands at 102 k-points) on 16 vCPUs (AMD EPYC), summing to 1.7 min.", "PBEsol+U DFPT Γ-point phonons, permittivity and Born charges with their ground state (26 atoms, 48 k-points, 192-point k-mesh for the field's response in a reduced basis, spin-polarised): 39 min on 16 vCPUs (AMD EPYC).", "Together these used 68 vCPU-hours."]}}